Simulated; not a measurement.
{"material": "ZrO2 with Si on 6.25% of the cation sites and uncompensated vacancies on 1.56% of the O sites, stress-free", "series": ["ZrO2 with 2 Si on cation sites and n uncompensated anion vacancies, in a cell of 32 formula units, stress-free: the number n changes", "Fluorite oxides with 2 Si on cation sites and 1 uncompensated anion vacancy, in a cell of 32 formula units, stress-free: the host changes", "ZrO2 with n Si on cation sites and 1 uncompensated anion vacancy, in a cell of 32 formula units, stress-free: the number n changes", "ZrO2 with 2 X on cation sites and 1 uncompensated anion vacancy, in a cell of 32 formula units, stress-free: the element X changes"], "method": "Plane-wave PAW DFT in our DFT code, with static nuclei, in a neutral periodic cell of 32 formula units, Zr30Si2O63. Structures were searched with the learned potential PET-MAD, which also proposed the steps, and relaxed on r²SCAN+rVV10's forces at the k-point (¼, ¼, ¼). Values in r²SCAN, PBEsol and LDA are each relaxed again in that functional, on its own lattice, and HSE06's are single points on the r²SCAN+rVV10 structures. Energies, gaps and charges are taken on four k-points that include Γ, after a search for lower electronic states, which also tries spin in the main method, and in the others if the gap is narrow. A gap is between the last filled and the first empty level there, a defect's included. The smooth cutoff is centred at 570 eV, or 510 eV in HSE06. The cell's edges are free and its angles held, but for the monoclinic phase's own. The polar phase's long axis is a, its polar and spacer layers alternate along b, and its polar axis is c. Space groups are those of the pure oxides. Each phase was tested for a plateau by relaxing its atoms further, towards 0.001 eV/Å, and then its cell if they moved, and any fall of over 0.5 meV per formula unit was kept. The cations are in one fixed quasi-random arrangement. Coordinations are Hoppe's effective ones, with their weighted bond lengths. Uncompensated vacancies were put in one at a time, and r²SCAN+rVV10 tried each on every distinct site of each stress-free phase. The search for the tetragonal phase leans against forms in which Hf and Zr lose their eighth bond, and of two searches for a sevenfold phase, one that keeps it whole is preferred to one that half collapses. Two cells' levels are lined up by the mean electrostatic potential at their O atoms. There is no vibrational, surface or interface energy.", "known_errors": ["The checks against measurements give mean differences, for r²SCAN+rVV10 unless another method is named. Our marks were set beforehand. A value's is in brackets, and changes between compositions or stresses have to be within 50% of their size, with 80% going the right way.", "The polar phase's lattice constants, against measured ones of HfO2 with Ce, Y or Zr and of ZrO2: 0.6% off on 16 values (mark 1%). This met our marks.", "The HSE06 gap, against a film of Hf0.5Zr0.5O2: 6% too high on 1 value (mark 10%). This met our marks.", "The tetragonal phase's energy over the monoclinic's at 0 K, against the heats of that change in hot HfO2 and ZrO2: 28% too high on 2 values (mark 30%); the change is 98% off. This missed our marks.", "Whether the dopants with which one lab found a high remanent polarisation (Y, La, Sr, Ba, Nd, Sm and Er) favour polar over monoclinic HfO2, at 6.25%, more than those with a low one (Al, Ga, In, Mg, Co and Ni): 42 of 42 pairs go the right way. This met our marks. The order within either group wasn't tested.", "Which way HfO2's phases move with more Y, Sr, Ba, Mg or Ce, against experiment: 5 of 6 go the right way. This met our marks. The wrong one is Mg's.", "Other dopants weren't checked, nor the effects of vacancies or strain.", "VASP's r²SCAN+rVV10 differs by 6% on 23 energies (of 36 meV per formula unit on average).", "In undoped crystals, on 33 energies (of 47 meV per formula unit on average), the differences from the RPA are 6% for r²SCAN+rVV10, 33% for r²SCAN, 13% for PBEsol, 35% for LDA and 50% for HSE06.", "A doped cell's stress-free phases are searched twice, the second time harder. So a lower form may remain.", "Another quasi-random arrangement of the dopants changed 84 energies between phases by 24% on average, and 28 meV per formula unit at most."], "energy_over_the_polar_phase_meV_per_formula_unit": {"monoclinic (P2₁/c)": {"r²SCAN+rVV10": -25.4, "r²SCAN": -42.2, "PBEsol": -42.4, "LDA": -33.4, "HSE06": -57.3, "methods_agree_on_the_sign": "yes"}, "antipolar orthorhombic (Pbca)": {"r²SCAN+rVV10": 18.0, "r²SCAN": 22.3, "PBEsol": 12.9, "LDA": 11.2, "HSE06": 23.8, "methods_agree_on_the_sign": "yes"}, "tetragonal (P4₂/nmc)": {"r²SCAN+rVV10": -37.6, "r²SCAN": -32.2, "PBEsol": -29.5, "LDA": -46.8, "HSE06": -29.1, "methods_agree_on_the_sign": "yes"}}, "lowest_of_these": {"r²SCAN+rVV10": "tetragonal", "r²SCAN": "monoclinic", "PBEsol": "monoclinic", "LDA": "tetragonal", "HSE06": "monoclinic"}, "changes": {"from": "ZrO2 with Si on 6.25% of the cation sites, stress-free", "the monoclinic (P2₁/c) phase's energy over the polar phase's, in meV per formula unit": {"r²SCAN+rVV10": 2.4, "r²SCAN": 1.2, "PBEsol": -0.9, "LDA": -4.3, "HSE06": -0.1, "methods_agree_on_the_sign": "no"}, "the antipolar orthorhombic (Pbca) phase's energy over the polar phase's, in meV per formula unit": {"r²SCAN+rVV10": -4.6, "r²SCAN": -10.1, "PBEsol": -8.4, "LDA": -2.5, "HSE06": -13.3, "methods_agree_on_the_sign": "yes"}, "the tetragonal (P4₂/nmc) phase's energy over the polar phase's, in meV per formula unit": {"r²SCAN+rVV10": 3.8, "r²SCAN": 2.8, "PBEsol": 3.7, "LDA": 2.9, "HSE06": 2.4, "methods_agree_on_the_sign": "yes"}, "the polar phase's gap, in eV": {"r²SCAN+rVV10": -2.87, "r²SCAN": -2.88, "PBEsol": -2.74, "LDA": -2.82, "HSE06": -3.34, "methods_agree_on_the_sign": "yes"}, "the polar phase's last filled and first empty levels, in eV": {"HSE06": [3.31, -0.02]}}, "phases": {"polar orthorhombic (Pca2₁)": {"search": "The last vacancy had 64 distinct sites, and r²SCAN+rVV10 refined 6.", "r²SCAN+rVV10": {"a_b_c_A": [5.285, 5.044, 5.049], "volume_per_cation_site_A3": 33.65, "by_element": {"Si": {"coordination": 4.8, "bond_A": 1.731, "bader_charge_e": 3.31}, "Zr": {"coordination": 6.4, "bond_A": 2.136, "bader_charge_e": 2.65}, "O": {"coordination": 3.1, "bond_A": 2.085, "bader_charge_e": -1.37}}, "mean_anion_shifts_from_fluorite_A": {"tetragonal_along_a": 0.385, "polar_along_c": 0.24, "antipolar_along_c": 0.245}, "rms_shift_from_the_pure_phase_A": 0.22}, "r²SCAN": {"a_b_c_A": [5.305, 5.056, 5.062]}, "PBEsol": {"a_b_c_A": [5.269, 5.034, 5.036]}, "LDA": {"a_b_c_A": [5.219, 4.999, 4.998]}, "gap_eV": {"r²SCAN+rVV10": 1.42, "r²SCAN": 1.45, "PBEsol": 1.04, "LDA": 0.95, "HSE06": 2.09}, "lowest_sites_found": [{"what": "anion vacancy", "bonded_sites": ["Si", "Zr", "Zr", "Zr"], "nearest_dopant_A": 2.2}]}, "monoclinic (P2₁/c)": {"search": "The last vacancy had 64 distinct sites, and r²SCAN+rVV10 refined 6.", "r²SCAN+rVV10": {"a_b_c_A": [5.357, 5.165, 5.139], "angles_deg": [90.0, 90.0, 100.1], "volume_per_cation_site_A3": 34.99, "by_element": {"Si": {"coordination": 3.5, "bond_A": 1.701, "bader_charge_e": 2.63}, "Zr": {"coordination": 6.5, "bond_A": 2.131, "bader_charge_e": 2.68}, "O": {"coordination": 3.1, "bond_A": 2.087, "bader_charge_e": -1.36}}}, "r²SCAN": {"a_b_c_A": [5.373, 5.181, 5.148], "angles_deg": [90.0, 90.0, 100.2]}, "PBEsol": {"a_b_c_A": [5.337, 5.151, 5.138], "angles_deg": [90.0, 90.0, 100.4]}, "LDA": {"a_b_c_A": [5.287, 5.087, 5.091], "angles_deg": [90.0, 90.0, 99.7]}, "gap_eV": {"r²SCAN+rVV10": 2.59, "r²SCAN": 2.57, "PBEsol": 2.24, "LDA": 2.28, "HSE06": 3.37}, "last_filled_and_first_empty_levels'_shifts_from_the_polar_phase_eV": {"HSE06": [-1.37, -0.09]}, "lowest_sites_found": [{"what": "anion vacancy", "bonded_sites": ["Si", "Zr", "Zr"], "nearest_dopant_A": 2.1}]}, "antipolar orthorhombic (Pbca)": {"search": "The last vacancy had 32 distinct sites, and r²SCAN+rVV10 refined 6.", "r²SCAN+rVV10": {"a_b_c_A": [5.238, 5.023, 5.089], "volume_per_cation_site_A3": 33.47, "by_element": {"Si": {"coordination": 3.7, "bond_A": 1.765, "bader_charge_e": 2.56}, "Zr": {"coordination": 6.7, "bond_A": 2.144, "bader_charge_e": 2.69}, "O": {"coordination": 3.2, "bond_A": 2.106, "bader_charge_e": -1.36}}}, "r²SCAN": {"a_b_c_A": [5.248, 5.037, 5.104]}, "PBEsol": {"a_b_c_A": [5.226, 5.013, 5.076]}, "LDA": {"a_b_c_A": [5.186, 4.977, 5.035]}, "gap_eV": {"r²SCAN+rVV10": 2.08, "r²SCAN": 2.05, "PBEsol": 1.75, "LDA": 1.68, "HSE06": 2.81}, "last_filled_and_first_empty_levels'_shifts_from_the_polar_phase_eV": {"HSE06": [-0.9, -0.18]}, "lowest_sites_found": [{"what": "anion vacancy", "bonded_sites": ["Si", "Zr", "Zr"], "nearest_dopant_A": 2.0}]}, "tetragonal (P4₂/nmc)": {"search": "The last vacancy had 32 distinct sites, and r²SCAN+rVV10 refined 6.", "r²SCAN+rVV10": {"a_b_c_A": [5.181, 5.06, 5.067], "volume_per_cation_site_A3": 33.21, "by_element": {"Si": {"coordination": 4.0, "bond_A": 1.675, "bader_charge_e": 3.3}, "Zr": {"coordination": 6.4, "bond_A": 2.144, "bader_charge_e": 2.66}, "O": {"coordination": 3.0, "bond_A": 2.081, "bader_charge_e": -1.37}}, "rms_shift_from_the_pure_phase_A": 0.21, "share_of_Hf_and_Zr_with_eight_bonds_of_those_that_vacancies_allow": 1}, "r²SCAN": {"a_b_c_A": [5.224, 5.072, 5.076]}, "PBEsol": {"a_b_c_A": [5.152, 5.049, 5.059]}, "LDA": {"a_b_c_A": [5.058, 5.012, 5.046]}, "gap_eV": {"r²SCAN+rVV10": 1.43, "r²SCAN": 1.46, "PBEsol": 1.08, "LDA": 1.01, "HSE06": 2.12}, "last_filled_and_first_empty_levels'_shifts_from_the_polar_phase_eV": {"HSE06": [0.1, 0.13]}, "lowest_sites_found": [{"what": "anion vacancy", "bonded_sites": ["Si", "Zr", "Zr", "Zr"], "nearest_dopant_A": 2.4}]}, "non-polar orthorhombic (Pbcn)": {"not_found": "The Pbcn phase wasn't found with fewer vacancies, so there was no cell to put these in."}}, "r²SCAN+rVV10_structure_of_the_polar_phase": {"cell_A": [[10.571, 0.0, 0.0], [0.0, 10.088, 0.0], [0.0, 0.0, 10.097]], "fractional_positions": {"Si": "0.0523 0.9571 0.9771; 0.2173 0.4919 0.2628", "Zr": "0.0124 0.0127 0.5077; 0.9828 0.2355 0.2453; 0.9833 0.2402 0.7656; 0.0240 0.5081 0.0110; 0.0089 0.5053 0.4938; 0.9867 0.7670 0.2653; 0.9851 0.7391 0.7441; 0.2358 0.0131 0.2457; 0.2401 0.9998 0.7491; 0.2656 0.2570 0.0152; 0.2611 0.2430 0.5040; 0.2273 0.5083 0.7417; 0.2795 0.7288 0.0037; 0.2619 0.7316 0.4758; 0.5053 0.0091 0.0003; 0.5114 0.0069 0.4966; 0.4843 0.2536 0.2531; 0.4793 0.2458 0.7536; 0.5194 0.5179 0.9976; 0.5146 0.5036 0.4978; 0.4896 0.7424 0.2381; 0.4806 0.7403 0.7391; 0.7326 0.0192 0.2436; 0.7303 0.0101 0.7528; 0.7612 0.2467 0.0040; 0.7650 0.2419 0.5045; 0.7385 0.5126 0.2538; 0.7364 0.5120 0.7520; 0.7719 0.7523 0.0026; 0.7552 0.7472 0.5025", "O": "0.1434 0.1565 0.1393; 0.1133 0.1385 0.3841; 0.1379 0.1424 0.6393; 0.0768 0.0975 0.8949; 0.0773 0.4106 0.1903; 0.1876 0.4092 0.4145; 0.0686 0.4031 0.6645; 0.1718 0.3893 0.9072; 0.1969 0.5942 0.1233; 0.1104 0.6243 0.3529; 0.1304 0.6442 0.6140; 0.1149 0.6380 0.8760; 0.0692 0.9131 0.1357; 0.1554 0.8834 0.3878; 0.0721 0.9032 0.6694; 0.1838 0.8899 0.9182; 0.3859 0.1185 0.1311; 0.3579 0.1049 0.3792; 0.3856 0.1056 0.6296; 0.3432 0.1186 0.8813; 0.3151 0.3710 0.1900; 0.4333 0.3346 0.4370; 0.3173 0.3451 0.6763; 0.4335 0.3452 0.9379; 0.3458 0.5931 0.3378; 0.3785 0.6046 0.6095; 0.3687 0.5982 0.8714; 0.3232 0.8474 0.1644; 0.4206 0.8393 0.4174; 0.3153 0.8407 0.6569; 0.4251 0.8550 0.9021; 0.6281 0.1548 0.1257; 0.6113 0.1459 0.3747; 0.6330 0.1435 0.6257; 0.5961 0.1381 0.8756; 0.5659 0.4205 0.1832; 0.6834 0.4087 0.4273; 0.5674 0.4097 0.6795; 0.6844 0.4162 0.9281; 0.6489 0.6467 0.1254; 0.6071 0.6428 0.3761; 0.6317 0.6402 0.6242; 0.6151 0.6539 0.8733; 0.5684 0.9125 0.1719; 0.6758 0.9099 0.4227; 0.5687 0.9024 0.6675; 0.6822 0.9144 0.9328; 0.8754 0.1148 0.1252; 0.8633 0.1071 0.3768; 0.8864 0.1084 0.6274; 0.8362 0.1358 0.8615; 0.8268 0.3575 0.1736; 0.9302 0.3413 0.4227; 0.8211 0.3464 0.6769; 0.9339 0.3500 0.9331; 0.9139 0.6298 0.1272; 0.8606 0.6179 0.3761; 0.8833 0.6067 0.6242; 0.8660 0.6178 0.8779; 0.8200 0.8489 0.1843; 0.9229 0.8477 0.4365; 0.8165 0.8413 0.6817; 0.9381 0.8647 0.9200"}}, "run_times": ["one phase's search with PET-MAD, and its r²SCAN+rVV10 relaxations in our DFT code, 10 runs (96 atoms): 186 to 573 s each on 4 vCPUs (AMD EPYC).", "r²SCAN+rVV10 single points in our DFT code with a vacancy on each distinct site, and relaxations with steps from PET-MAD, 4 runs (95 atoms): 1,182 to 2,380 s each on 8 vCPUs (AMD EPYC).", "tighter r²SCAN+rVV10 relaxations of the phases in our DFT code, 4 runs (95 atoms): 53 to 124 s each on 8 vCPUs (AMD EPYC, Intel Xeon).", "r²SCAN+rVV10 single points in our DFT code, with a search for lower electronic states and Bader charges (95 atoms): 787 s on 16 vCPUs (AMD EPYC).", "the phases, bands and saddle relaxed again in r²SCAN, in our DFT code, with steps from PET-MAD (95 atoms): 4,289 s on 8 vCPUs (AMD EPYC).", "tighter r²SCAN relaxations of the phases in our DFT code (95 atoms): 222 s on 8 vCPUs (AMD EPYC).", "r²SCAN single points in our DFT code, with a search for lower electronic states (95 atoms): 306 s on 16 vCPUs (AMD EPYC).", "the phases, bands and saddle relaxed again in PBEsol, in our DFT code, with steps from PET-MAD (95 atoms): 5,939 s on 8 vCPUs (AMD EPYC).", "tighter PBEsol relaxations of the phases in our DFT code (95 atoms): 213 s on 8 vCPUs (AMD EPYC).", "PBEsol single points in our DFT code, with a search for lower electronic states (95 atoms): 76 s on 16 vCPUs (AMD EPYC).", "the phases, bands and saddle relaxed again in LDA, in our DFT code, with steps from PET-MAD (95 atoms): 4,095 s on 8 vCPUs (AMD EPYC).", "tighter LDA relaxations of the phases in our DFT code (95 atoms): 121 s on 8 vCPUs (AMD EPYC).", "LDA single points in our DFT code, with a search for lower electronic states (95 atoms): 52 s on 16 vCPUs (AMD EPYC).", "HSE06 single points in our DFT code, with a search for lower electronic states (95 atoms): 166 s on one H200.", "HSE06 single points in our DFT code, with a search for lower electronic states (95 atoms): 33 s on one H100."]}